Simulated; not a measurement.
{"formula": "BiScTeO6", "space_group": "P-31c", "property": "large polarons", "method": {"name": "r²SCAN, by Fröhlich's model and Feynman's solution of it, from the band masses, the Born charges and the vibrations at Γ", "program": "dft", "known_error": "In our tests on six simple semiconductors and halides, the electrons' coupling lay within 20% of the value that follows from measurements in five (listed by Devreese, arXiv:cond-mat/0004497) and was half of it in CuCl (whose measured phonon we took from memory), and holes, edges of d or f bands and compounds of Pb, Bi or Po weren't tested."}, "notes": ["Spin–orbit coupling is left out. Where an edge is made of the levels of Bi or Te, other than s levels, it can change that carrier's mass severalfold, and the other values change with the mass.", "Masses are in electron masses, at the polar phonons' energy from each band edge, and α is the Fröhlich coupling. The model leaves out short-range forces, which can trap a carrier whatever its α.", "The remaining notes are on the crystal's structure and ground state.", "With spin–orbit coupling a gap in r²SCAN is usually too narrow, so it needn't be nearer the real one than the gap without."], "values": {"electron_frohlich_coupling": 2.14, "electron_polaron_binding_meV": 125, "electron_polaron_mass_m_e": 0.83, "hole_frohlich_coupling": 2.28, "hole_polaron_binding_meV": 133, "hole_polaron_mass_m_e": 0.98, "mean_longitudinal_polar_phonon_meV": 57}, "structure": {"cell": {"a": 5.357, "c": 9.79}, "sites": [["Bi", "2b", 0, 0, 0], ["Sc", "2c", "1/3", "2/3", 0.25], ["Te", "2d", "2/3", "1/3", 0.25], ["O", "12i", 0.0244, 0.3778, 0.6401]], "relaxed_in": "r²SCAN", "starting_structure": "a calculated one from the Alexandria database"}, "ground_state": {"method": "r²SCAN", "program": "dft", "energy_above_hull_meV_per_atom": 24, "magnetic_order": "none"}, "notes_on_the_results": {"notes": ["ε∞ is 4.72 and ε₀ is 28.7, and 1/ε∞ − 1/ε₀, as a mean over directions, is 0.177. The longitudinal polar modes that screen most lie between 17 and 88 meV. One mean stands for them only roughly.", "Electrons, at Γ: the conductivity mass is 0.55, and α uses ⟨√m⟩² = 0.55. Summed over the polar modes, α is 2.14, and with a mean phonon of 57 meV the length √(ħ/2mω) is 11.0 Å. The polaron is bound by 125 meV, and its mass is 0.83.", "Holes, at Γ: the conductivity mass is 0.62, and α uses ⟨√m⟩² = 0.63. Summed over the polar modes, α is 2.28, and with a mean phonon of 57 meV the length √(ħ/2mω) is 10.4 Å. The polaron is bound by 133 meV, and its mass is 0.98.", "The remaining notes are on the crystal's structure and ground state.", "Without spin–orbit coupling, a wide gap in r²SCAN of an oxide of Bi is typically within about 10% of the measured edge of absorption."]}, "run_times": {"this_property": ["r²SCAN DFPT Γ-point phonons, permittivity and Born charges with their ground state (18 atoms, 75 k-points, further k-points of its own for the field's response): 34 s on 16 vCPUs (AMD EPYC).", "r²SCAN single point with band energies (18 atoms, 48 k-points, bands at 56 k-points): 11 s on 16 vCPUs (Intel Xeon).", "Together these used 12 vCPU-minutes."]}}